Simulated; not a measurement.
{"formula": "ScAu3Al2", "space_group": "P6_3/mmc", "property": "Mössbauer parameters", "of": {"nucleus": "197Au"}, "method": {"name": "r²SCAN", "program": "dft", "known_error": "Those of linear gold(I) were 11 to 38% too small, and those of square-planar gold(III) up to 1.9 mm/s off, most of all where the measured one is near zero."}, "notes": ["Spin–orbit coupling is left out, which can move the gradients at and beside Au. In our tests it moved some heavy elements' by next to nothing, and Bi's in Bi₂Se₃ by over half.", "The line was fitted to shifts from −1.47 to +2.45 mm/s, so one outside that range may be further off."], "caution": "Some of these results are doubtful; see the notes after them.", "structure": {"cell": {"a": 4.396, "c": 12.6}, "sites": [["Sc", "2b", 0, 0, 0.25], ["Au", "2a", 0, 0, 0], ["Au", "4f", "1/3", "2/3", 0.1379], ["Al", "4f", "1/3", "2/3", 0.5793]], "relaxed_in": "r²SCAN", "starting_structure": "a calculated one from the Alexandria database"}, "values": {"sites": {"Au1": {"isomer_shift_mm_per_s": null, "quadrupole_splitting_mm_per_s": -0.46, "Vzz_1e21_V_per_m2": -4.35, "asymmetry": 0, "Vzz_axis": "along c"}, "Au2": {"isomer_shift_mm_per_s": null, "quadrupole_splitting_mm_per_s": -0.65, "Vzz_1e21_V_per_m2": -6.13, "asymmetry": 0, "Vzz_axis": "along c (along its bonds to Al and Au)"}}}, "ground_state": {"method": "r²SCAN", "program": "dft", "energy_above_hull_meV_per_atom": 60, "magnetic_order": "none"}, "notes_on_the_results": {"notes": ["The parameters are for atoms at rest. Velocities are for the γ ray of 77.3 keV. The splitting has the sign of eQVzz, for the ground level's tabulated quadrupole moment Q of +547 mb (Stone, IAEA, INDC(NDS)-0833, 2021). A site's number counts its element's sites in the structure's order.", "At Au1 the isomer shift comes out as +2.05 mm/s.", "At Au1, a coarser mesh of k-points changes the quadrupole splitting by 0.06 mm/s.", "At Au2 the isomer shift comes out as +4.49 mm/s.", "By Löwdin's projections in the DFT code, Au1's d orbitals hold 9.62 electrons, and dxy + dx²−y² − (dxz + dyz)/2 − dz² is −0.03, with z along the axis of Vzz; Au2's d orbitals hold 9.58 electrons, and dxy + dx²−y² − (dxz + dyz)/2 − dz² is 0.00, with z along the axis of Vzz. These counts move charge from anions to cations, so they compare only between sites with like neighbours, and to about 0.03 electron. A positive imbalance makes Vzz more positive, but uneven p orbitals, which aren't counted, often outweigh it.", "The isomer shift is against a source in Pt, from the density at the nucleus by a straight line that is fitted to the measured shifts of 12 sites. It misses those by nearly a fifth of their range, so the shift isn't given as a value."]}, "run_times": {"this_property": ["r²SCAN single point with electric field gradients (12 atoms, 1,125 k-points): 29 s on 4 vCPUs (Intel Xeon).", "r²SCAN single point with electric field gradients on a coarser k-mesh as a check (12 atoms, 484 k-points): 23 s on 4 vCPUs (Intel Xeon).", "r²SCAN single point (12 atoms, 484 k-points): 21 s on 4 vCPUs (AMD EPYC).", "Together these used 4.9 vCPU-minutes."]}}